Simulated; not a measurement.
{"material": "amorphous SiO₂/largely crystalline HfO₂ with an oxide layer of 75% Li and 25% W", "family": "dipole layers between amorphous silica and largely crystalline hafnia", "design": {"dopant": "Li", "codopant": "W", "share": 25}, "added_cations_1e14_per_cm2": {"Li": 5.44, "W": 1.81}, "method": "Learned potentials made this structure. NEP89 quenched the two films, and PET-MAD relaxed them, and then, with every mass set to 25 u, melted the middle of the stack at 5000 K, held it at 3200 K for 4.5 ps, cooled it to 1400 K in 9 ps and then to 100 K, and relaxed it. r²SCAN at 500 eV (PAW, Γ point, dipole correction) then relaxed it for up to 12 steps, towards 0.12 eV/Å. Atoms tagged 0 stayed where the potentials put them, and those tagged 2 moved as one body. The undoped stacks' and crystalline oxides' values were calculated beforehand in the DFT code, with the same PAW files. A threshold shift is the vacuum step of a blank, which is the same stack with a layer of HfO₂, less this stack's.", "check_against_measurements": "This method missed its check: for six elements, differences between mean shifts were 0.32 V off, where 0.25 was allowed and predicting no change gives 0.44. That supports a large change's direction, and not its size. The other quantities are unchecked. No measured shift was compared for Li. No measured shift was compared for W.", "limits": "There is no silicon channel, gate metal or fixed charge, and the layer was put at the interface by hand. The potentials have no explicit long-range electrostatics. PET-MAD's energies favour large dipoles more than r²SCAN's do, so it probably exaggerates differences between layers. The slab's free faces can set its gap. The melt's height is fixed by an assumed volume for each oxide, which the added thickness mostly repeats.", "note": "This is one small glass. Its step scatters from glass to glass by 0.6 to 1.2 V, depending on the layer, so only the mean of many is a prediction. A state's shares are as the DFT code divides it among the atoms, and another division would give other shares.", "zero_of_the_shifts": "The blank only adds HfO₂ to HfO₂, which should shift nothing, yet its vacuum step lies 0.26 ± 0.05 V from that of the stack with no layer, for an unknown cause. So the zero of these shifts is unsure by about that much, and those from the blank were mostly more negative than the measured ones.", "threshold_shift_of_all_cells_V": {"mean": -0.741, "standard_error": 0.079, "cells": 127, "mean_from_the_stack_with_no_layer": -0.474}, "r2SCAN": {"vacuum_step_hafnia_less_silica_eV": -1.136, "slab_gap_eV": 2.677, "highest_filled_state_shares": {"O": 0.93, "Si": 0.05, "Hf": 0.0, "Li": 0.02, "W": 0.0}, "lowest_empty_state_shares": {"O": 0.39, "Si": 0.02, "Hf": 0.03, "Li": 0.01, "W": 0.55}, "threshold_shift_V": -0.259, "largest_force_left_eV_per_angstrom": 0.111, "dopants": {"Li": {"effective_coordination_number": 3.13, "oxygen_bond_angstrom": 1.954, "share_of_its_oxygens_on_Si": 0.61, "share_of_its_oxygens_on_Hf": 0.44}, "W": {"effective_coordination_number": 4.38, "oxygen_bond_angstrom": 1.831, "share_of_its_oxygens_on_Si": 0.44, "share_of_its_oxygens_on_Hf": 0.44}}, "Si_O_Si_bridges": 42, "oxygens_on_one_Si": 12, "O_O_bonds": 0}, "structure_from_the_learned_potentials": {"cell_angstrom": [10.5, 10.5, 28.0], "elements": "O O Si O Si O O O O O Si Si O O O O O O O Si O O Si O O O O O Si O O O O Si O Si O Si O O Si O O O Si O O O Si O Si Si Si Si Si O O O O O O O O O Si Si Si Si O Si O Si O O O Hf O O O O O O O Hf Hf O O O O O Hf Hf O O O O O O Hf Hf O O Hf O Hf O O Hf Hf O Hf Hf O O Hf O Hf O O Hf O O O O O O Hf O Hf O O Hf O O O Hf O Hf Hf O O Hf Hf O O Li W Li W O O Li Li O O Li O O O Li O", "tags": "11101100100001111100010011001010101110101001101101000000001100000111111121221212111222211121221111211111122112211222122221212222112211121122211211111111111111111", "positions_angstrom": [[1.462, 3.718, 11.739], [10.298, 4.12, 9.288], [1.329, 0.677, 9.267], [2.556, 7.418, 8.633], [9.03, 1.314, 14.55], [8.1, 1.59, 13.252], [2.048, 0.667, 7.806], [3.734, 3.728, 5.872], [1.561, 9.608, 9.766], [0.396, 8.59, 7.588], [4.088, 7.032, 8.282], [5.14, 9.681, 6.753], [4.251, 5.845, 7.195], [1.97, 1.828, 13.485], [1.878, 1.391, 10.644], [7.574, 4.024, 12.286], [0.096, 7.476, 9.817], [0.745, 6.093, 11.819], [7.866, 5.01, 7.483], [4.957, 4.532, 6.557], [5.914, 10.472, 7.955], [8.103, 0.054, 9.379], [1.022, 4.642, 8.446], [4.654, 8.32, 7.493], [7.013, 4.366, 9.832], [6.53, 8.71, 10.088], [7.579, 8.41, 7.784], [7.849, 2.363, 8.223], [7.627, 2.427, 11.975], [9.134, 9.117, 5.711], [8.722, 2.204, 10.78], [1.551, 3.405, 7.534], [9.645, 8.157, 12.265], [1.189, 8.236, 8.936], [4.378, 7.257, 14.057], [10.022, 7.005, 11.256], [4.626, 8.308, 11.715], [7.139, 3.821, 8.303], [3.203, 5.826, 12.046], [9.204, 5.132, 5.34], [1.945, 5.195, 11.207], [6.347, 9.361, 5.678], [3.873, 10.435, 6.08], [2.17, 5.107, 9.6], [2.934, 6.851, 13.307], [7.524, 7.031, 5.597], [6.456, 6.4, 11.576], [10.325, 1.18, 8.978], [2.306, 0.413, 6.222], [8.877, 5.887, 10.983], [7.704, 5.474, 5.935], [7.001, 9.549, 8.778], [0.225, 5.644, 5.728], [2.143, 3.384, 5.992], [7.676, 8.526, 6.158], [5.615, 3.677, 7.774], [6.231, 4.824, 5.528], [2.024, 1.841, 5.489], [4.897, 6.692, 9.604], [6.21, 1.768, 11.601], [0.423, 7.21, 5.272], [0.58, 5.734, 7.322], [1.295, 9.807, 5.556], [1.266, 4.502, 5.163], [0.193, 8.676, 5.997], [5.641, 7.532, 10.755], [7.446, 5.197, 11.139], [8.777, 1.519, 9.277], [2.226, 6.6, 17.455], [4.908, 1.617, 12.56], [3.833, 2.601, 11.875], [2.242, 2.314, 11.967], [9.227, 6.798, 21.002], [0.687, 8.048, 19.091], [7.477, 9.551, 22.776], [5.73, 8.262, 22.396], [3.555, 2.887, 18.683], [2.231, 4.279, 20.812], [3.933, 5.385, 19.209], [3.981, 1.868, 22.834], [8.145, 1.3, 15.936], [0.568, 7.825, 15.59], [5.665, 5.24, 17.176], [9.233, 3.02, 22.4], [0.479, 0.435, 21.302], [5.735, 4.27, 20.815], [0.483, 1.869, 22.829], [4.317, 0.089, 12.464], [5.768, 2.536, 17.213], [8.702, 3.149, 17.854], [9.228, 8.263, 22.394], [9.409, 1.293, 18.04], [3.974, 9.553, 22.77], [7.478, 7.111, 22.822], [5.254, 1.95, 14.112], [9.268, 10.172, 14.412], [3.038, 1.59, 16.388], [3.969, 0.195, 19.174], [7.479, 5.68, 21.296], [7.766, 9.554, 15.805], [7.148, 7.762, 16.145], [9.2, 9.698, 17.266], [5.839, 9.85, 18.749], [7.264, 5.282, 19.178], [2.615, 8.388, 18.796], [3.976, 7.113, 22.822], [3.979, 4.308, 22.768], [9.32, 8.533, 18.927], [1.435, 2.463, 15.378], [0.474, 9.554, 22.766], [3.977, 5.682, 21.296], [9.232, 4.923, 18.544], [4.775, 8.111, 18.312], [7.483, 1.866, 22.837], [3.98, 0.435, 21.308], [0.481, 4.309, 22.763], [6.548, 6.898, 17.817], [5.733, 9.521, 20.817], [2.23, 6.801, 20.998], [5.733, 3.017, 22.402], [2.232, 1.549, 21.014], [10.101, 2.497, 14.566], [5.729, 6.795, 21.006], [8.79, 6.821, 18.013], [2.226, 9.525, 20.812], [9.231, 4.274, 20.812], [2.232, 3.02, 22.398], [5.732, 1.546, 21.021], [4.935, 1.297, 15.952], [6.524, 9.279, 13.85], [9.23, 1.549, 21.016], [7.48, 0.432, 21.309], [0.525, 1.171, 16.651], [7.228, 8.412, 19.068], [7.619, 0.538, 19.111], [2.228, 8.265, 22.391], [0.344, 0.396, 19.199], [2.193, 1.203, 18.311], [0.478, 5.684, 21.29], [7.484, 4.307, 22.77], [9.223, 9.524, 20.816], [5.364, 3.991, 18.644], [2.189, 4.394, 18.547], [0.479, 7.113, 22.818], [10.186, 5.351, 16.503], [0.448, 8.564, 13.61], [1.168, 6.214, 16.035], [7.431, 2.997, 16.503], [4.766, 9.035, 13.589], [4.136, 9.912, 14.972], [6.085, 10.279, 16.728], [10.047, 3.783, 10.962], [0.629, 9.65, 16.463], [2.046, 5.971, 14.385], [0.933, 2.801, 18.573], [2.827, 9.384, 11.456], [2.363, 8.34, 13.036], [0.526, 5.4, 19.232], [1.944, 4.187, 16.346], [8.421, 9.39, 12.75], [2.205, 9.722, 17.54]]}, "structure_after_r2SCAN": {"cell_angstrom": [10.5, 10.5, 28.0], "elements": "O O Si O Si O O O O O Si Si O O O O O O O Si O O Si O O O O O Si O O O O Si O Si O Si O O Si O O O Si O O O Si O Si Si Si Si Si O O O O O O O O O Si Si Si Si O Si O Si O O O Hf O O O O O O O Hf Hf O O O O O Hf Hf O O O O O O Hf Hf O O Hf O Hf O O Hf Hf O Hf Hf O O Hf O Hf O O Hf O O O O O O Hf O Hf O O Hf O O O Hf O Hf Hf O O Hf Hf O O Li W Li W O O Li Li O O Li O O O Li O", "tags": "11101100100001111100010011001010101110101001101101000000001100000111111121221212111222211121221111211111122112211222122221212222112211121122211211111111111111111", "positions_angstrom": [[1.483, 3.68, 11.715], [10.313, 4.123, 9.3], [1.31, 0.664, 9.243], [2.556, 7.418, 8.633], [9.017, 1.136, 14.423], [8.061, 1.427, 13.142], [2.048, 0.667, 7.806], [3.734, 3.728, 5.872], [1.524, 9.602, 9.769], [0.396, 8.59, 7.588], [4.088, 7.032, 8.282], [5.14, 9.681, 6.753], [4.251, 5.845, 7.195], [1.944, 1.687, 13.382], [1.886, 1.391, 10.577], [7.518, 3.944, 12.293], [0.101, 7.41, 9.767], [0.803, 6.061, 11.767], [7.866, 5.01, 7.483], [4.957, 4.532, 6.557], [5.914, 10.472, 7.955], [8.101, 0.05, 9.384], [1.022, 4.642, 8.446], [4.654, 8.32, 7.493], [7.022, 4.349, 9.832], [6.551, 8.696, 10.085], [7.579, 8.41, 7.784], [7.849, 2.363, 8.223], [7.6, 2.357, 11.929], [9.134, 9.117, 5.711], [8.729, 2.203, 10.756], [1.551, 3.405, 7.534], [9.647, 8.095, 12.181], [1.189, 8.236, 8.936], [4.412, 7.156, 13.944], [10.045, 6.925, 11.209], [4.583, 8.227, 11.603], [7.139, 3.821, 8.303], [3.262, 5.745, 11.955], [9.204, 5.132, 5.34], [1.981, 5.138, 11.155], [6.347, 9.361, 5.678], [3.873, 10.435, 6.08], [2.206, 5.078, 9.553], [2.959, 6.741, 13.225], [7.524, 7.031, 5.597], [6.5, 6.383, 11.556], [10.311, 1.162, 8.939], [2.306, 0.413, 6.222], [8.924, 5.756, 11.033], [7.704, 5.474, 5.935], [7.001, 9.549, 8.778], [0.225, 5.644, 5.728], [2.143, 3.384, 5.992], [7.676, 8.526, 6.158], [5.615, 3.677, 7.774], [6.231, 4.824, 5.528], [2.024, 1.841, 5.489], [4.958, 6.647, 9.547], [6.195, 1.71, 11.485], [0.423, 7.21, 5.272], [0.58, 5.734, 7.322], [1.295, 9.807, 5.556], [1.266, 4.502, 5.163], [0.193, 8.676, 5.997], [5.674, 7.483, 10.708], [7.456, 5.139, 11.162], [8.775, 1.513, 9.264], [2.184, 6.374, 17.285], [4.908, 1.522, 12.467], [3.838, 2.558, 11.849], [2.25, 2.267, 11.913], [9.193, 6.508, 20.797], [0.633, 7.786, 18.921], [7.444, 9.26, 22.571], [5.696, 7.971, 22.191], [3.541, 2.63, 18.508], [2.198, 3.988, 20.608], [3.91, 5.141, 18.998], [3.947, 1.578, 22.63], [8.126, 1.081, 15.796], [0.505, 7.591, 15.432], [5.674, 4.958, 16.948], [9.2, 2.729, 22.196], [0.445, 0.144, 21.097], [5.701, 3.979, 20.611], [0.449, 1.578, 22.624], [4.304, 0.004, 12.35], [5.77, 2.276, 17.088], [8.676, 2.893, 17.68], [9.194, 7.972, 22.19], [9.382, 1.033, 17.854], [3.941, 9.262, 22.565], [7.445, 6.82, 22.618], [5.278, 1.808, 14.019], [9.296, 10.012, 14.246], [3.008, 1.378, 16.235], [3.954, -0.078, 18.972], [7.445, 5.388, 21.091], [7.752, 9.336, 15.604], [7.115, 7.552, 15.917], [9.167, 9.44, 17.073], [5.811, 9.554, 18.54], [7.231, 5.026, 18.972], [2.56, 8.1, 18.594], [3.942, 6.822, 22.617], [3.945, 4.017, 22.563], [9.265, 8.265, 18.715], [1.388, 2.264, 15.273], [0.441, 9.263, 22.562], [3.944, 5.391, 21.091], [9.207, 4.678, 18.317], [4.754, 7.846, 18.051], [7.449, 1.576, 22.632], [3.946, 0.144, 21.103], [0.447, 4.018, 22.559], [6.515, 6.639, 17.566], [5.699, 9.23, 20.613], [2.196, 6.51, 20.793], [5.7, 2.726, 22.198], [2.198, 1.258, 20.809], [10.063, 2.34, 14.44], [5.695, 6.504, 20.801], [8.754, 6.564, 17.764], [2.193, 9.234, 20.607], [9.198, 3.983, 20.608], [2.198, 2.73, 22.193], [5.698, 1.255, 20.816], [4.908, 1.086, 15.819], [6.515, 9.189, 13.689], [9.196, 1.258, 20.812], [7.447, 0.141, 21.104], [0.481, 0.895, 16.458], [7.18, 8.102, 18.887], [7.602, 0.23, 18.92], [2.194, 7.974, 22.187], [0.316, 0.137, 19.008], [2.182, 0.93, 18.138], [0.444, 5.393, 21.086], [7.45, 4.016, 22.566], [9.189, 9.233, 20.611], [5.356, 3.754, 18.455], [2.174, 4.13, 18.355], [0.446, 6.822, 22.613], [10.164, 5.069, 16.295], [0.426, 8.472, 13.525], [1.129, 5.993, 15.867], [7.402, 2.772, 16.33], [4.756, 8.934, 13.461], [4.095, 9.757, 14.86], [6.08, 10.059, 16.542], [10.045, 3.79, 10.984], [0.585, 9.426, 16.28], [2.102, 5.81, 14.269], [0.928, 2.53, 18.33], [2.816, 9.318, 11.409], [2.372, 8.226, 12.966], [0.493, 5.119, 19.028], [1.954, 3.986, 16.186], [8.434, 9.37, 12.556], [2.164, 9.452, 17.359]]}, "run_times": ["melt and quench of 2 cells with the learned potential PET-MAD, 64 runs (161 atoms): 2,930 to 5,419 s each on 4 vCPUs (AMD EPYC, Intel Xeon).", "r²SCAN relaxation, 127 runs (161 atoms): 95 to 744 s each on 16 vCPUs (AMD EPYC, Intel Xeon).", "HSE06 single point, 4 runs (161 atoms): 447 to 603 s each on 16 vCPUs (AMD EPYC, Intel Xeon)."]}